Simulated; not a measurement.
{"formula": "C4H6N4O2", "space_group": "Cmcm", "property": "effective masses", "method": {"name": "r²SCAN+rVV10 without spin–orbit coupling or phonons, as the bare bands' conductivity masses, averaged over each edge's carriers at 300 K", "program": "The DFT code and BoltzTraP2 26.3.1", "known_error": "We have no test on crystals of molecules, whose masses depend strongly on the functional, and whose real carriers often hop as small polarons."}, "notes": ["A carrier's mass is the harmonic mean over directions.", "The distance to the next band is the least at one k-point, among the states within 0.1 eV of the edge.", "Coordinates of k are in the reciprocal axes of the conventional cell.", "The remaining notes are on the crystal's structure and ground state.", "In a crystal of molecules, the gap in r²SCAN+rVV10 was typically 35 to 45% narrower than by G₀W₀ in our tests."], "structure": {"cell": {"a": 7.403, "b": 6.997, "c": 10.548}, "sites": [["C", "8f", 0, 0.2019, 0.0679], ["C", "8g", 0.1057, 0.0508, 0.25], ["H", "8g", 0.1655, 0.9088, 0.25], ["H", "16h", 0.2231, 0.3377, 0.5974], ["O", "8f", 0, 0.2801, 0.5381], ["N", "16h", 0.1493, 0.1519, 0.1345]], "relaxed_in": "r²SCAN+rVV10", "starting_structure": "a measured one from the Crystallography Open Database"}, "values": {"electron_mass_mₑ": 2.0, "electron_masses_by_direction_mₑ": {"along a": 1.6, "along c": 2.2, "along b": 2.3}, "electron_density_of_states_mass_mₑ": 1.9, "effective_density_of_conduction_states_at_300_K_per_cm3": 6.5e+19, "conduction_bottom_at": "zone-boundary point k = (1, 0, 0)", "distance_to_the_next_conduction_band_eV": 0.04, "hole_mass_mₑ": 1.8, "hole_masses_by_direction_mₑ": {"along a": 1.2, "along b": 1.8, "along c": 3.1}, "hole_density_of_states_mass_mₑ": 1.8, "effective_density_of_valence_states_at_300_K_per_cm3": 5.9e+19, "valence_top_at": "Γ", "distance_to_the_next_valence_band_eV": 0.07}, "ground_state": {"method": "r²SCAN+rVV10", "program": "dft", "energy_above_hull_meV_per_atom": 77, "magnetic_order": "none"}, "notes_on_the_results": {"notes": ["The remaining notes are on the crystal's structure and ground state.", "Its volume ends 7% smaller and its cell's b ends 7% shorter than in the measured structure from which it began. The calculation leaves out thermal and zero-point expansion."]}, "run_times": {"this_property": ["r²SCAN+rVV10 single point with band energies, 6 runs (32 atoms, 48 k-points): from 7 s (bands at 26 k-points) to 18 s (bands at 206 k-points) on 16 vCPUs (AMD EPYC), summing to 81 s.", "BoltzTraP2, band interpolation and Boltzmann transport (32 atoms, 6 bands, 434 irreducible k-points): 16 s on 4 vCPUs (AMD EPYC).", "Together these used 23 vCPU-minutes."]}}